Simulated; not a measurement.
{"formula": "C16H10CdCl2N10S2", "space_group": "P-1", "property": "dielectric response", "method": {"name": "r²SCAN perturbation theory for the field, and r²SCAN+rVV10 finite displacements for the vibrations, at 0 K", "program": "dft"}, "notes": ["Harmonic stretches of bonds to H lie several per cent above the real ones.", "Any group that turns in the real crystal, and would add to the static permittivity, is held here in one orientation.", "The indices and the reflectance, at normal incidence, hold well below the gap and above the vibrations, and the polarisability is by Clausius and Mossotti's relation. A single permittivity is a mean over directions, and the single index and the reflectance follow from the mean electronic permittivity. The principal indices are listed lowest first, and the birefringence is their spread.", "Tensors have x along a and y in the plane of a and b, and a Born tensor is that of the atom at its site's listed position, with a row for each direction of the field. An element's sites are numbered in the structure's order.", "The listed frequencies are harmonic, at Γ and transverse, with each degenerate set given once. Stability away from Γ wasn't calculated.", "The remaining notes are on the crystal's structure and ground state.", "The gap in r²SCAN+rVV10 is typically 20 to 30% too narrow, by our tests."], "caution": "Some of these results are doubtful; see the notes after them.", "structure": {"cell": {"a": 5.709, "b": 7.663, "c": 12.187, "alpha": 107.05, "beta": 90.59, "gamma": 90.99}, "sites": [["Cd", "1a", 0, 0, 0], ["C", "2i", 0.0069, 0.1286, 0.2823], ["C", "2i", 0.0314, 0.394, 0.7127], ["C", "2i", 0.0689, 0.7914, 0.5085], ["C", "2i", 0.1655, 0.7196, 0.3127], ["C", "2i", 0.1673, 0.4044, 0.6207], ["C", "2i", 0.2198, 0.8158, 0.4258], ["C", "2i", 0.2993, 0.0348, 0.7726], ["C", "2i", 0.4993, 0.7625, 0.957], ["N", "2i", 0.1056, 0.9682, 0.8119], ["N", "2i", 0.1156, 0.8811, 0.626], ["N", "2i", 0.1226, 0.3149, 0.5122], ["N", "2i", 0.3125, 0.9855, 0.6601], ["N", "2i", 0.3229, 0.1848, 0.0708], ["H", "2i", 0.0789, 0.4727, 0.7996], ["H", "2i", 0.1696, 0.204, 0.287], ["H", "2i", 0.2774, 0.7309, 0.2438], ["H", "2i", 0.3736, 0.9035, 0.4479], ["H", "2i", 0.4309, 0.1201, 0.8283], ["S", "2i", 0.2532, 0.6905, 0.9972], ["Cl", "2i", 0.414, 0.547, 0.6488]], "relaxed_in": "r²SCAN+rVV10", "starting_structure": "a measured one from the Crystallography Open Database"}, "values": {"static_permittivity": 4.12, "electronic_permittivity": 2.97, "ionic_permittivity": 1.15, "refractive_index": 1.72, "principal_refractive_indices": [1.516, 1.783, 1.854], "birefringence": 0.338, "reflectance_below_the_gap": 0.071, "electronic_polarisability_Å3_per_formula_unit": 48.2, "static_permittivity_tensor": [[4.64, 0.09, -0.05], [0.09, 3.54, 0.09], [-0.05, 0.09, 4.19]], "electronic_permittivity_tensor": [[3.15, 0.49, 0], [0.49, 2.59, 0.09], [0, 0.09, 3.18]], "born_charges_e": [{"site": "Cd", "mean": 2.76, "tensor": [[3.18, -0.21, 0.33], [0.09, 2.16, 0.21], [-0.5, -0.15, 2.93]]}, {"site": "C1", "mean": 0.54, "tensor": [[0.13, 0.05, 0.01], [0.01, 0.14, 0.05], [0.1, 0.05, 1.35]]}, {"site": "C2", "mean": -0.37, "tensor": [[-0.62, -0.34, 0.15], [-0.39, -0.33, 0.1], [-0.2, -0.17, -0.15]]}, {"site": "C3", "mean": 0.86, "tensor": [[0.38, 0.16, 0.28], [0.04, 0.4, 0.28], [0.1, 0.12, 1.79]]}, {"site": "C4", "mean": 0.26, "tensor": [[0.31, 0.16, 0.06], [0.25, 0.11, 0.14], [0.03, 0.13, 0.35]]}, {"site": "C5", "mean": 0.89, "tensor": [[1.53, 1.03, 0.14], [1.06, 0.81, 0.12], [0.39, 0.28, 0.34]]}, {"site": "C6", "mean": -0.36, "tensor": [[-0.17, -0.05, -0.1], [-0.04, -0.16, -0.18], [0.21, 0.07, -0.75]]}, {"site": "C7", "mean": 0.27, "tensor": [[0.5, 0.27, -0.01], [0.23, 0.22, -0.07], [-0.11, -0.1, 0.09]]}, {"site": "C8", "mean": 0.84, "tensor": [[2.08, 1.12, -0.8], [0.81, 0.33, -0.28], [-0.63, -0.34, 0.11]]}, {"site": "N1", "mean": -0.93, "tensor": [[-0.77, -0.11, -0.05], [-0.15, -0.54, -0.06], [-0.35, -0.21, -1.48]]}, {"site": "N2", "mean": -0.55, "tensor": [[-0.15, -0.08, -0.14], [-0.04, -0.1, -0.1], [-0.08, -0.05, -1.41]]}, {"site": "N3", "mean": -0.74, "tensor": [[-0.75, -0.37, -0.25], [-0.31, -0.56, -0.22], [-0.18, -0.16, -0.91]]}, {"site": "N4", "mean": -0.41, "tensor": [[-0.4, -0.11, 0.11], [-0.06, -0.33, 0.06], [0.51, 0.31, -0.49]]}, {"site": "N5", "mean": -1.32, "tensor": [[-2.25, -0.84, 0.23], [-0.65, -0.87, 0.03], [0.36, 0.18, -0.83]]}, {"site": "H1", "mean": 0.23, "tensor": [[0.18, 0.03, 0.09], [0.03, 0.2, 0.1], [0.06, 0.08, 0.31]]}, {"site": "H2", "mean": 0.23, "tensor": [[0.26, 0.01, -0.04], [0.01, 0.23, 0], [-0.06, -0.01, 0.21]]}, {"site": "H3", "mean": 0.13, "tensor": [[0.06, -0.04, 0.04], [-0.05, 0.12, -0.02], [0.07, 0, 0.2]]}, {"site": "H4", "mean": 0.2, "tensor": [[0.26, 0.03, -0.07], [0.03, 0.21, -0.05], [-0.08, -0.04, 0.14]]}, {"site": "H5", "mean": 0.2, "tensor": [[0.15, 0, 0.08], [-0.02, 0.15, 0.01], [0.13, 0.04, 0.3]]}, {"site": "S", "mean": -0.89, "tensor": [[-1.46, -0.29, 0.31], [-0.26, -0.64, 0.08], [0.2, 0.08, -0.58]]}, {"site": "Cl", "mean": -0.47, "tensor": [[-0.86, -0.51, -0.19], [-0.55, -0.48, -0.11], [-0.23, -0.18, -0.06]]}], "infrared_active_frequencies_cm-1": [27, 40, 73, 96, 98, 108, 116, 122, 130, 146, 164, 173, 178, 184, 223, 299, 301, 386, 420, 444, 472, 488, 525, 610, 665, 671, 690, 744, 795, 806, 820, 874, 895, 933, 996, 1000, 1012, 1020, 1089, 1102, 1155, 1168, 1189, 1231, 1274, 1322, 1350, 1389, 1434, 1453, 1476, 1541, 1603, 1618, 2115, 3170, 3182, 3233, 3237, 3275], "permittivity_that_each_adds": [0.01, 0.03, 0.03, 0.01, 0.45, 0.06, 0.21, 0.02, 0.02, 0.01, 0.03, 0.01, 0.02, 0.01, 0.11, 0.0, 0.0, 0.0, 0.01, 0.0, 0.0, 0.0, 0.0, 0.0, 0.01, 0.0, 0.0, 0.0, 0.01, 0.0, 0.01, 0.0, 0.0, 0.0, 0.01, 0.0, 0.0, 0.0, 0.01, 0.0, 0.01, 0.0, 0.0, 0.0, 0.0, 0.0, 0.0, 0.0, 0.0, 0.0, 0.01, 0.0, 0.0, 0.0, 0.02, 0.0, 0.0, 0.0, 0.0, 0.0], "other_optical_frequencies_cm-1": [42, 57, 64, 97, 100, 107, 116, 123, 126, 133, 144, 164, 176, 181, 207, 299, 301, 384, 422, 448, 477, 488, 519, 615, 663, 670, 686, 739, 790, 806, 817, 874, 895, 923, 997, 1002, 1014, 1018, 1091, 1103, 1151, 1173, 1185, 1228, 1273, 1323, 1348, 1390, 1437, 1450, 1472, 1543, 1599, 1619, 2109, 3170, 3182, 3237, 3241, 3275], "highest_polar_longitudinal_frequency_cm-1": 3275}, "ground_state": {"method": "r²SCAN+rVV10", "program": "dft", "energy_above_hull_meV_per_atom": 308, "magnetic_order": "none"}, "notes_on_the_results": {"notes": ["Of the 1.15 that the ions add to the mean permittivity, 0.45 comes from the vibration at 98 cm⁻¹ (kinetic energy 41% Cd, 36% N and 18% C), 0.21 from that at 116 cm⁻¹ (38% S, 21% C, 21% N and 18% Cd) and 0.11 from that at 223 cm⁻¹ (43% N, 23% Cd, 19% C and 15% S). The polar vibrations' mean frequency, weighted by what each adds and taken over inverse squares, is 117 cm⁻¹. That leaves out those under 73 cm⁻¹, which together add only 0.04.", "The lowest optical vibration's kinetic energy is 30% Cd, 26% C, 20% N, 12% S and 11% Cl, and the highest one's 91% H.", "The lowest vibration at Γ, at 27 cm⁻¹, is too near zero to tell whether the crystal would distort.", "The structure's symmetry forbids piezoelectricity.", "The remaining notes are on the crystal's structure and ground state.", "Its volume ends 5% smaller than in the measured structure from which it began. The calculation leaves out thermal and zero-point expansion."], "on_the_method": {"known_error": "In our tests against measurements, in r²SCAN, electronic permittivities of main-group and closed-shell compounds were typically 4% too high (65 crystals), and static ones under 20 were 4% off (85, mostly measured at room temperature), but no tested crystal was molecular or hydrogen-bonded."}}, "run_times": {"this_property": ["r²SCAN+rVV10 finite-difference Γ-point phonons with their ground state (41 atoms, 36 k-points): 21 min on 16 vCPUs (Intel Xeon).", "r²SCAN DFPT permittivity and Born charges with their ground state (41 atoms, 36 k-points, further k-points of its own for the field's response): 16 s on 16 vCPUs (AMD EPYC).", "Together these used 5.8 vCPU-hours."]}}